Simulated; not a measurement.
{"formula": "LaEuGa3O7", "space_group": "Cmm2", "property": "plasma frequency and Fermi velocity", "method": {"name": "r²SCAN", "program": "The DFT code and BoltzTraP2 26.3.1", "known_error": "In our tests on 28 metals, its plasma frequencies missed the measured ones by 13% in the median and were mostly too high, most of all in the magnets Fe and FeSn, at 1.7 and 2.6 times the measured."}, "notes": ["BoltzTraP2 interpolated the bands from 1813 irreducible k-points. The sums over the Fermi surface are at 300 K, without spin–orbit coupling. The plasma frequency is Drude's, unscreened. All electrons are taken to have one mean free path λ, which isn't calculated. Correlations that make electrons heavier are left out.", "r²SCAN puts europium's filled 4f states too high, so the real crystal may be a semiconductor, with no Fermi surface.", "These are the figures of the magnetic order that is given, and can change much with that order.", "The remaining notes are on the crystal's structure and ground state.", "r²SCAN can make the volume of a compound of divalent Eu 5% too small.", "r²SCAN can choose the wrong magnetic order in a metal."], "caution": "The crystal's structure or ground state is in some doubt; see the notes after the results.", "values": {"plasma_frequency_eV": 0.93, "rms_fermi_velocity_1e5_m_per_s": 1.45, "resistivity_times_mean_free_path_1e-16_ohm_m2": 222, "lowest_plasma_frequency_eV": 0.92, "highest_plasma_frequency_eV": 0.94, "resistivity_times_mean_free_path_along_best_axis_1e-16_ohm_m2": 206, "resistivity_times_mean_free_path_along_worst_axis_1e-16_ohm_m2": 236, "spin_polarisation_of_current_percent": -7}, "structure": {"cell": {"a": 11.323, "b": 11.403, "c": 5.324}, "sites": [["La", "4e", 0, 0.1638, 0], ["Eu", "4d", 0.3387, 0, 0.017], ["Ga", "4c", 0.25, 0.25, 0.5053], ["Ga", "4d", 0.1447, 0, 0.4741], ["Ga", "4e", 0, 0.3568, 0.541], ["O", "2a", 0, 0, 0.3112], ["O", "2b", 0, 0.5, 0.6934], ["O", "4d", 0.133, 0, 0.813], ["O", "4e", 0, 0.3543, 0.2025], ["O", "8f", 0.1242, 0.2844, 0.7117], ["O", "8f", 0.2087, 0.1264, 0.302]], "relaxed_in": "r²SCAN", "starting_structure": "a guess, made by putting other elements into another crystal's structure, and relaxing or resizing it with learned potentials"}, "ground_state": {"method": "r²SCAN", "program": "dft", "energy_above_hull_meV_per_atom": 16, "magnetic_order": "ferromagnetic", "kind_of_order_is_decided_in_this_method": false}, "notes_on_the_results": {"notes": ["The plasma frequency is 0.94 eV along b, 0.93 along a and 0.92 along c, with a root mean square of 0.93.", "The resistivity times λ is 206 × 10⁻¹⁶ Ω m² along a, 225 along c and 236 along b, with a harmonic mean of 222.", "The mean plasma frequency is 0.64 eV for the majority spin and 0.68 eV for the minority spin, which add in squares. In these sums the two spins have 0.22 and 0.01 states per eV and atom, with root-mean-square velocities of 1.01 and 4.96 × 10⁵ m/s. With one relaxation time, the current's spin polarisation is 7%, in favour of the minority spin.", "The remaining notes are on the crystal's structure and ground state.", "Going by its formulas, the lowest mixture of competing phases holds more trivalent Eu than the crystal does. r²SCAN binds that ion too weakly, and so puts the crystal too low against that mixture.", "The magnetic order is undecided, since the lowest states are too close to rank with confidence.", "r²SCAN puts europium's filled 4f states too high, which often closes a gap, and then makes its magnetic order unreliable. In that functional the crystal's electrons nearly fill whole bands, so the real one may well be a semiconductor."]}, "run_times": {"this_property": ["r²SCAN single point with band energies, 10 runs (24 atoms, 320 k-points, spin-polarised): from 69 s (bands at 267 k-points) to 8.5 min (bands at 320 k-points) on 16 vCPUs, summing to 42 min.", "BoltzTraP2, band interpolation and Boltzmann transport, 5 runs (24 atoms, 16 bands): from 9 s (46 irreducible k-points) to 29 s (1,813 irreducible k-points) on 4 vCPUs (Intel Xeon), summing to 68 s.", "Together these used 11 vCPU-hours."]}}